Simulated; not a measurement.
{"formula": "SrYAl6", "space_group": "Pmm2", "property": "relaxed structure and formation energy", "method": {"name": "r²SCAN", "program": "dft", "known_error": "On alloys and other crystals with few anions or none in our tests, it missed measured formation enthalpies by 0.05 eV per atom and volumes by 1.5% on average. Its competing phases and elements may have used any of our builds. Put on one zero, their energies agreed within 0.13 meV per atom in nine of ten, but about one magnetic run in fifty ended in another state."}, "notes": ["A learned potential took the relaxation's first steps, and DFT finished it. No distortion of lower symmetry was looked for, except any that an order of spins or orbitals brings, so the crystal may be unstable against one.", "The hull is built from a list of measured and predicted phases of these elements, in the same method. Most of those were relaxed by a learned potential and then loosely by DFT, which in a few left the potential's cell as it was.", "In our tests the cohesive energies of 22 transition metals missed by 0.4 eV per atom on average, and a compound carries its elements' errors in proportion.", "The states at the Fermi level are averaged over about 0.1 eV.", "A label such as Al1 counts that element's sites, in the structure's order.", "The formation energy is relative to fcc Sr (ferromagnetic in r²SCAN, unlike the real metal; the moments lower that metal by about 8 meV per Sr atom), hcp Y (ferromagnetic in r²SCAN, unlike the real metal; the moments lower that metal by about 40 meV per Y atom) and fcc Al.", "Our list of phases has no other structure of this formula, so none was compared."], "structure": {"cell": {"a": 4.492, "b": 6.178, "c": 6.169}, "sites": [["Sr", "1a", 0, 0, 0], ["Y", "1d", 0.5, 0.5, 0.2236], ["Al", "1b", 0, 0.5, 0.8583], ["Al", "1c", 0.5, 0, 0.4047], ["Al", "2g", 0, 0.2568, 0.4807], ["Al", "2h", 0.5, 0.2803, 0.7404]], "relaxed_in": "r²SCAN", "before_relaxation": {"source": "a calculated one from the Alexandria database", "space_group": "Pmm2", "cell": {"a": 4.451, "b": 6.32, "c": 6.139}, "sites": [["Sr", "1a", 0, 0, 0], ["Y", "1d", 0.5, 0.5, 0.2286], ["Al", "1b", 0, 0.5, 0.8691], ["Al", "1c", 0.5, 0, 0.4074], ["Al", "2g", 0, 0.2557, 0.4793], ["Al", "2h", 0.5, 0.2817, 0.7458]]}}, "values": {"formation_energy_eV_per_atom": -0.281, "energy_above_hull_meV_per_atom": 100, "cohesive_energy_eV_per_atom": 3.71, "band_gap_eV": 0.0, "states_at_fermi_level_per_eV_per_atom": 0.41, "unenhanced_sommerfeld_coefficient_mJ_per_K2_per_mol_of_atoms": 0.97, "density_g_per_cm3": 3.28, "volume_Å3_per_atom": 21.4, "magnetic_order": "none", "dimensions_of_bonding": 3, "is_polar": true, "nearest_neighbours_Å": {"Al–Al": 2.7, "Y–Al": 3.13, "Sr–Al": 3.21}, "neighbours": {"Sr": "12 Al at 3.21 to 3.57 Å", "Y": "12 Al at 3.13 to 3.46 Å", "Al1": "6 Al (4 at 2.72 and 2 at 2.77 Å), 2 Y at 3.18 Å and 2 Sr at 3.21 Å", "Al2": "6 Al (2 at 2.70 and 4 at 2.79 Å), 2 Y at 3.28 Å and 2 Sr at 3.36 Å", "Al3": "7 Al at 2.76 to 3.17 Å, 2 Y at 3.13 Å and 2 Sr at 3.36 and 3.57 Å", "Al4": "6 Al at 2.70 to 2.76 Å, 2 Sr at 3.26 Å and 2 Y at 3.28 and 3.46 Å"}, "lowest_mixture_of_other_formulas": [{"formula": "SrAl4", "space_group": "I4/mmm", "share_of_atoms": 0.625, "formation_energy_eV_per_atom": -0.26, "structure_is_from": "the Materials Project"}, {"formula": "YAl2", "space_group": "Fd-3m", "share_of_atoms": 0.375, "formation_energy_eV_per_atom": -0.581, "structure_is_from": "the Materials Project"}], "energy_above_that_mixture_meV_per_atom": 100}, "notes_on_the_results": {"notes": ["No moments survive from a start with parallel spins."]}, "run_times": {"relaxation_and_ground_state": ["The learned potential PET-MAD, first guess at the structure, which DFT may not use (8 atoms): 13 s on 4 vCPUs (Intel Xeon).", "r²SCAN single point, 4 runs (8 atoms): from 10 s (200 k-points, light settings) to 20 s (504 k-points) on 4 vCPUs (Intel Xeon), summing to 61 s.", "r²SCAN relaxation (8 atoms, 240 k-points, 6 steps): 8 s on 16 vCPUs (AMD EPYC).", "r²SCAN single point with band energies (8 atoms, 250 k-points, bands at 246 k-points): 8 s on 16 vCPUs (AMD EPYC).", "Together these used 9.2 vCPU-minutes."]}}